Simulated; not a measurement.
{"formula": "MgCdSeS", "space_group": "R3m", "property": "large polarons", "method": {"name": "r²SCAN+rVV10, by Fröhlich's model and Feynman's solution of it, from the band masses, the Born charges and the vibrations at Γ, with the response to a field in r²SCAN", "program": "dft", "known_error": "In our tests on six simple semiconductors and halides, the electrons' coupling lay within 20% of the value that follows from measurements in five (listed by Devreese, arXiv:cond-mat/0004497) and was half of it in CuCl (whose measured phonon we took from memory), and holes, edges of d or f bands and compounds of Pb, Bi or Po weren't tested."}, "notes": ["Spin–orbit coupling is left out. Where an edge is made of the levels of Se, other than s levels, it can change that carrier's mass severalfold, and the other values change with the mass.", "Masses are in electron masses, at the polar phonons' energy from each band edge, and α is the Fröhlich coupling. The model leaves out short-range forces, which can trap a carrier whatever its α.", "The remaining notes are on the crystal's structure and ground state.", "The gap in r²SCAN+rVV10 is typically 20 to 30% too narrow, by our tests."], "structure": {"cell": {"a": 4.15, "c": 20.441}, "sites": [["Mg", "3a", 0, 0, 0], ["Cd", "3a", 0, 0, 0.4907], ["Se", "3a", 0, 0, 0.8745], ["S", "3a", 0, 0, 0.3667]], "relaxed_in": "r²SCAN+rVV10", "starting_structure": "a calculated one from the Alexandria database"}, "values": {"electron_frohlich_coupling": 0.615, "electron_polaron_binding_meV": 23, "electron_polaron_mass_m_e": 0.2, "hole_frohlich_coupling": 1.34, "hole_polaron_binding_meV": 51, "hole_polaron_mass_m_e": 1.1, "mean_longitudinal_polar_phonon_meV": 37}, "ground_state": {"method": "r²SCAN+rVV10", "program": "dft", "energy_above_hull_meV_per_atom": 68, "magnetic_order": "none"}, "notes_on_the_results": {"notes": ["ε∞ is 4.93 and ε₀ is 7.80, and 1/ε∞ − 1/ε₀, as a mean over directions, is 0.0745. The longitudinal polar modes that screen most lie between 24 and 44 meV.", "Electrons, at Γ: the conductivity mass is 0.18, and α uses ⟨√m⟩² = 0.18. Summed over the polar modes, α is 0.61, and with a mean phonon of 37 meV the length √(ħ/2mω) is 24.1 Å. The polaron is bound by 22.8 meV, and its mass is 0.20.", "Holes, at Γ: the conductivity mass is 0.85, and α uses ⟨√m⟩² = 0.85, over 2 bands. Summed over the polar modes, α is 1.34, and with a mean phonon of 37 meV the length √(ħ/2mω) is 11.0 Å. The polaron is bound by 50.6 meV, and its mass is 1.1. With the band's anisotropy, the coupling is taken to add to the polaron's mass as α = 1.61 would in a round band. By direction and band, the masses run from about 0.16 to 9.3 or more, so one mass stands for them only roughly."]}, "run_times": {"this_property": ["r²SCAN+rVV10 finite-difference Γ-point phonons with their ground state (4 atoms, 196 k-points): 27 s on 16 vCPUs (AMD EPYC).", "r²SCAN DFPT permittivity and Born charges with their ground state (4 atoms, 196 k-points, further k-points of its own for the field's response): 42 s on 4 vCPUs (AMD EPYC).", "r²SCAN+rVV10 single point with band energies (4 atoms, 108 k-points, bands at 56 k-points): 7 s on 4 vCPUs (AMD EPYC).", "Together these used 10 vCPU-minutes."]}}